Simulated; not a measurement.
{"formula": "Cs4SBrF", "space_group": "P2_1/m", "property": "refractive index and optical absorption", "method": {"name": "r²SCAN+rVV10 by independent particles, moved to HSE06's gap, without excitons, local fields, phonons or spin–orbit coupling", "program": "dft", "known_error": "In our tests on 54 crystals with direct gaps over 1.2 eV, it missed the refractive index measured below the gap by 3% on average, while Abbe numbers were about a quarter too high, and absorption near the edge was often only half the measured."}, "notes": ["The onsets share the error of HSE06's gap. In our tests on 150 semiconductors to which it gave 1 to 4 eV, HSE06 missed the measured gap by 0.3 eV on average, and was up to about 1 eV too narrow in ionic ones.", "The remaining notes are on the crystal's structure and ground state.", "The gap in r²SCAN+rVV10 is typically 20 to 30% too narrow, by our tests."], "values": {"refractive_index_at_long_wavelengths": 1.74, "electronic_permittivity": 3.04, "refractive_index_at_589_nm": 1.81, "refractive_index_at_589_nm_by_polarisation": {"along b": 1.78, "at 34° from a": 1.81, "at 54° from c": 1.83}, "birefringence_at_long_wavelengths": 0.033, "birefringence_at_589_nm": 0.05, "abbe_number": null, "onset_of_direct_absorption_at_1_per_μm_eV": 2.9, "onset_above_band_gap_eV": 0.18, "onset_of_direct_absorption_at_10_per_μm_eV": 3.76, "direct_absorption_at_589_nm_per_μm": 0, "efficiency_of_an_ideal_solar_cell_0.5_μm_thick_by_direct_absorption_percent": 5.4}, "structure": {"cell": {"a": 7.989, "b": 7.534, "c": 10.049, "beta": 109.72}, "sites": [["Cs", "2e", 0.0652, 0.25, 0.4203], ["Cs", "2e", 0.073, 0.25, 0.8705], ["Cs", "4f", 0.4828, 0.0057, 0.2707], ["S", "2e", 0.7382, 0.25, 0.5622], ["Br", "2e", 0.7523, 0.25, 0.0615], ["F", "2e", 0.2715, 0.25, 0.7021]], "relaxed_in": "r²SCAN+rVV10", "starting_structure": "a calculated one from the Alexandria database"}, "ground_state": {"method": "r²SCAN+rVV10", "program": "dft", "energy_above_hull_meV_per_atom": 90, "magnetic_order": "none"}, "notes_on_the_results": {"notes": ["Every transition is moved up by 0.60 eV, which makes the least direct gap 2.74 eV, as in HSE06. That is also its band gap, to within 0.02 eV.", "The transition across r²SCAN+rVV10's least direct gap, at Γ, is forbidden or nearly so: its Kane energy 2|p|²/m is under 0.01 eV. The first transition at that point whose mean Kane energy is 1 eV or more lies 2.56 eV higher.", "Some polarisation reaches 1 per μm at 2.87 eV, and at 3.00 eV all of them do, a spread of 0.13 eV. The first polarisation lies at 7° from a and the last at 7° from c, 84° apart.", "Up to 10 eV, the mean ε₂, smoothed by 0.1 eV, has peaks of 1.1 at 3.8 eV, 2.2 at 5.1 eV, 1.9 at 6.4 eV and 2.7 at 7.2 eV.", "The mean index rises by 0.0627 from 656 to 486 nm, for an Abbe number of 12.9, which doesn't count, since the crystal absorbs at or near those wavelengths.", "Sunlight (AM1.5G) offers 3.8 mA/cm² above the band gap of 2.72 eV, of which a film 500 nm thick on a mirror, with no reflection at its front, absorbs 2.4. With only the radiative loss of a perfect absorber with that gap, a film's efficiency would be 5.4%."]}, "run_times": {"this_property": ["HSE06 single point with band energies (14 atoms, 3×3×3 k-mesh, bands at 7 k-points): 28 s on 32 vCPUs (Intel Xeon).", "r²SCAN+rVV10 single point with independent-particle optics (14 atoms, 30 k-points, 151 bands, k·p interpolation between the k-points): 1.7 min on 4 vCPUs (Intel Xeon).", "r²SCAN+rVV10 single point with independent-particle optics (14 atoms, 30 k-points, 1 k-point for the optics, 31 empty bands): 75 s on 4 vCPUs (Intel Xeon).", "Together these used 27 vCPU-minutes."]}}